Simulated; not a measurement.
{"formula": "Tl3PO4", "space_group": "P6_3", "property": "effective masses", "method": {"name": "r²SCAN without spin–orbit coupling or phonons, as the bare bands' conductivity masses, averaged over each edge's carriers at 300 K", "program": "The DFT code and BoltzTraP2 26.3.1", "known_error": "Without spin–orbit coupling, masses in compounds of Tl, Pb, Bi, Po or At can be far off, and in our tests on two lead chalcogenides were about four times the measured ones or more."}, "notes": ["A carrier's mass is the harmonic mean over directions.", "The distance to the next band is the least at one k-point, among the states within 0.1 eV of the edge.", "Spin–orbit coupling on its heavy atoms can change the masses markedly.", "Coordinates of k are in the reciprocal axes of the conventional cell.", "The remaining notes are on the crystal's structure and ground state.", "The gap in r²SCAN is typically 20 to 30% too narrow, by our tests.", "With spin–orbit coupling a gap in r²SCAN is usually too narrow, so it needn't be nearer the real one than the gap without."], "caution": "Some of these results are doubtful; see the notes after them.", "structure": {"cell": {"a": 8.527, "c": 5.088}, "sites": [["Tl", "6c", 0.0904, 0.3594, 0], ["P", "2b", "1/3", "2/3", 0.4871], ["O", "2b", "1/3", "2/3", 0.1794], ["O", "6c", 0.1383, 0.5374, 0.5829]], "relaxed_in": "r²SCAN", "starting_structure": "a calculated one from the Materials Project"}, "values": {"electron_mass_mₑ": 0.61, "electron_masses_by_direction_mₑ": {"in the ab plane": 0.77, "along c": 0.43}, "electron_density_of_states_mass_mₑ": 2.1, "effective_density_of_conduction_states_at_300_K_per_cm3": 7.5e+19, "conduction_bottom_at": "Γ", "distance_to_the_next_conduction_band_eV": 0.29, "hole_mass_mₑ": 1.4, "hole_masses_by_direction_mₑ": {"in the ab plane": 1.9, "along c": 0.84}, "hole_density_of_states_mass_mₑ": 4.4, "effective_density_of_valence_states_at_300_K_per_cm3": 2.3e+20, "valence_top_at": "near k = (0.28, 0.1, 0)", "distance_to_the_next_valence_band_eV": 0.0}, "ground_state": {"method": "r²SCAN", "program": "dft", "energy_above_hull_meV_per_atom": 0, "magnetic_order": "none"}, "notes_on_the_results": {"notes": ["With spin–orbit coupling the conduction bottom is at a point near k = (0.5, 0, 0.38), so the electrons' masses may differ from these."]}, "run_times": {"this_property": ["r²SCAN single point with band energies, 2 runs (16 atoms, 45 k-points): 13 s (bands at 1 k-point) and 15 s (bands at 25 k-points) on 4 vCPUs (AMD EPYC).", "r²SCAN single point with band energies, 5 runs (16 atoms, 45 k-points): from 21 s (bands at 252 k-points) to 30 s (bands at 320 k-points) on 16 vCPUs (AMD EPYC), summing to 2.0 min.", "BoltzTraP2, band interpolation and Boltzmann transport (16 atoms, 5 bands, 662 irreducible k-points): 16 s on 4 vCPUs (AMD EPYC).", "Together these used 36 vCPU-minutes."]}}